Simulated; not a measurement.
{"formula": "Nb3V3Pt2", "space_group": "Pmm2", "property": "electric field gradients and quadrupole couplings", "method": {"name": "r²SCAN", "program": "dft", "known_error": "These runs use the DFT code's usual PAW data, as the ground state did."}, "notes": ["The gradients are for atoms at rest. Vzz is the tensor's principal value of largest size. A coupling is the size of eQVzz/h, for the isotope's tabulated quadrupole moment Q (Stone, IAEA, INDC(NDS)-0833, 2021). A site's number counts its element's sites in the structure's order.", "Spin–orbit coupling is left out, which can move the gradients at and beside Pt. In our tests it moved some heavy elements' by next to nothing, and Bi's in Bi₂Se₃ by over half.", "The remaining notes are on the crystal's structure and ground state.", "r²SCAN can give a metal moments that are too large, or that the real one lacks, and can choose the wrong order."], "caution": "Some of these results are doubtful; see the notes after them.", "values": {"sites": {"Nb1": {"Vzz_1e21_V_per_m2": 7.08, "asymmetry": 0.48, "isotope": "93Nb", "quadrupole_coupling_size_MHz": 54.8, "highest_NQR_line_MHz": 8.95}, "Nb2": {"Vzz_1e21_V_per_m2": 10.2, "asymmetry": 0.11, "isotope": "93Nb", "quadrupole_coupling_size_MHz": 79.0, "highest_NQR_line_MHz": 13.2}, "V1": {"Vzz_1e21_V_per_m2": 0.68, "asymmetry": 0.9, "isotope": "51V", "quadrupole_coupling_size_MHz": 0.858, "highest_NQR_line_MHz": 0.168}, "V2": {"Vzz_1e21_V_per_m2": -0.96, "asymmetry": 0.65, "isotope": "51V", "quadrupole_coupling_size_MHz": 1.21, "highest_NQR_line_MHz": 0.248}, "Pt1": {"Vzz_1e21_V_per_m2": -2.73, "asymmetry": 0.55, "Vzz_axis": "along b"}, "Pt2": {"Vzz_1e21_V_per_m2": -4.77, "asymmetry": 0.73, "Vzz_axis": "along c"}}}, "structure": {"cell": {"a": 5.004, "b": 5.053, "c": 4.996}, "sites": [["Nb", "1a", 0, 0, 0], ["Nb", "2h", 0.5, 0.2501, 0.2643], ["V", "1a", 0, 0, 0.5007], ["V", "2f", 0.2487, 0.5, 0.7513], ["Pt", "1b", 0, 0.5, 0.2569], ["Pt", "1c", 0.5, 0, 0.7576]], "relaxed_in": "r²SCAN", "starting_structure": "a calculated one from the Open Quantum Materials Database"}, "ground_state": {"method": "r²SCAN", "program": "dft", "energy_above_hull_meV_per_atom": 32, "magnetic_order": "ferrimagnetic", "kind_of_order_is_decided_in_this_method": false}, "notes_on_the_results": {"notes": ["By Löwdin's projections in the DFT code, Pt1's d orbitals hold 8.78 electrons, and dxy + dx²−y² − (dxz + dyz)/2 − dz² is −0.02, with z along the axis of Vzz; Pt2's d orbitals hold 8.78 electrons, and dxy + dx²−y² − (dxz + dyz)/2 − dz² is 0.00, with z along the axis of Vzz. These counts move charge from anions to cations, so they compare only between sites with like neighbours, and to about 0.03 electron. A positive imbalance makes Vzz more positive, but uneven p orbitals, which aren't counted, often outweigh it.", "The gradient at Pt1 and Pt2 is what is left of large parts that cancel.", "At Nb1, Nb2, V1 and V2, a coarser mesh of k-points may change the gradient by up to a quarter, or by 0.04 × 10²¹ V/m² where it is small.", "We haven't compared a gradient at Pt1 and Pt2 with measurement, so the known error doesn't cover it.", "The gradients are those of the magnetic state, whose order, uneven filling of the orbitals or slight distortion can give a site a gradient or an asymmetry that the structure's symmetry forbids. Where it makes a site's atoms differ, the largest is given. Vzz runs from −0.96 to −0.83 at V2. An NQR line leaves out the hyperfine field of that order, which would split it.", "Where the asymmetry is near 1, Vzz's sign and axis say little.", "The remaining notes are on the crystal's structure and ground state.", "The magnetic order is undecided, since most of the net moment is that of V spins, alone or in chains or layers, on which the other spins' couplings largely cancel, and no order was obtained that differs only in that these alternate."]}, "run_times": {"this_property": ["r²SCAN single point with electric field gradients (8 atoms, 3,136 k-points, spin-polarised): 11 min on 16 vCPUs (Intel Xeon).", "r²SCAN single point with electric field gradients on a coarser k-mesh as a check (8 atoms, 1,458 k-points, spin-polarised): 4.2 min on 16 vCPUs (Intel Xeon).", "r²SCAN single point (8 atoms, 686 k-points, spin-polarised): 92 s on 16 vCPUs (AMD EPYC).", "Together these used 4.5 vCPU-hours."]}}